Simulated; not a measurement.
{"formula": "Mg2Ag4Zn3", "space_group": "C2/m", "property": "electric field gradients and quadrupole couplings", "method": {"name": "r²SCAN", "program": "dft", "known_error": "In our tests on 74 crystals, 83 quadrupole couplings of various elements lay typically 10% from the measured ones, and within 25% four times in five, though small ones can be far off."}, "notes": ["The gradients are for atoms at rest. Vzz is the tensor's principal value of largest size. A coupling is the size of eQVzz/h, for the isotope's tabulated quadrupole moment Q (Stone, IAEA, INDC(NDS)-0833, 2021). A site's number counts its element's sites in the structure's order."], "caution": "Some of these results are doubtful; see the notes after them.", "values": {"sites": {"Mg": {"Vzz_1e21_V_per_m2": 0.35, "asymmetry": 0.29, "isotope": "25Mg", "quadrupole_coupling_size_MHz": 1.68, "highest_NQR_line_MHz": 0.495}, "Ag1": {"Vzz_1e21_V_per_m2": -2.37, "asymmetry": 0.61}, "Ag2": {"Vzz_1e21_V_per_m2": 1.61, "asymmetry": 0.9}, "Zn1": {"Vzz_1e21_V_per_m2": -0.94, "asymmetry": 0.24, "Vzz_axis": "towards a neighbouring Ag", "isotope": "67Zn", "quadrupole_coupling_size_MHz": 2.78, "highest_NQR_line_MHz": 0.826}, "Zn2": {"Vzz_1e21_V_per_m2": 3.95, "asymmetry": 0.1, "Vzz_axis": "at 90° to its shortest bond (to Zn)", "isotope": "67Zn", "quadrupole_coupling_size_MHz": 11.7, "highest_NQR_line_MHz": 3.49}}}, "structure": {"cell": {"a": 7.989, "b": 4.485, "c": 8.333, "beta": 87.69}, "sites": [["Mg", "4i", 0.3594, 0, 0.7716], ["Ag", "4i", -0.0366, 0, 0.3341], ["Ag", "4i", 0.3189, 0, 0.1062], ["Zn", "2a", 0, 0, 0], ["Zn", "4i", 0.296, 0, 0.4292]], "relaxed_in": "r²SCAN", "starting_structure": "a calculated one from the Alexandria database"}, "ground_state": {"method": "r²SCAN", "program": "dft", "energy_above_hull_meV_per_atom": 26, "magnetic_order": "none"}, "notes_on_the_results": {"notes": ["At Zn1, a coarser mesh of k-points changes the gradient by 9%.", "At Mg, Ag1 and Ag2, a coarser mesh of k-points may change the gradient by up to a quarter, or by 0.04 × 10²¹ V/m² where it is small.", "Where the asymmetry is near 1, Vzz's sign and axis say little.", "The remaining notes are on the crystal's structure and ground state.", "The crystal's relaxation moved far from the starting structure."]}, "run_times": {"this_property": ["r²SCAN single point with electric field gradients, 2 runs (9 atoms): 22 s (1,296 k-points) and 71 s (2,916 k-points) on 16 vCPUs (Intel Xeon)."]}}